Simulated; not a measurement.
{"formula": "Sr2Mn2O4Se", "space_group": "Pnma", "property": "band gap", "method": {"name": "HSE06, without phonons or spin–orbit coupling", "program": "dft", "known_error": "In our tests on 44 magnetic insulators of 3d metals, HSE06 missed the measured gap, mostly an edge of absorption, by 0.7 eV on average, and was usually too wide."}, "notes": ["Excitations within a partly filled d shell can absorb light far below this gap.", "Coordinates of k are in the reciprocal axes of the conventional cell.", "The remaining notes are on the crystal's structure and ground state.", "r²SCAN can choose the wrong magnetic order, or give one to a crystal that really has none."], "values": {"band_gap_eV": 2.87, "gap_type": "direct", "valence_top_at": "zone-boundary point k = (0, 0, 0.5)", "conduction_bottom_at": "zone-boundary point k = (0, 0, 0.5)", "least_direct_gap_eV": 2.87}, "structure": {"cell": {"a": 9.435, "b": 10.341, "c": 6.287}, "sites": [["Sr", "8d", 0.13, 0.0495, 0.2309], ["Mn", "4c", 0.1168, 0.25, 0.7196], ["Mn", "4c", 0.3786, 0.25, 0.5359], ["O", "8d", 0.0235, 0.1286, 0.8943], ["O", "8d", 0.2304, 0.1267, 0.5733], ["Se", "4c", 0.3888, 0.25, 0.1013]], "relaxed_in": "r²SCAN", "starting_structure": "a calculated one from the Materials Project"}, "ground_state": {"method": "r²SCAN", "program": "dft", "energy_above_hull_meV_per_atom": 0, "band_gap_eV": 1.53, "magnetic_order": "antiferromagnetic"}, "run_times": {"this_property": ["HSE06 single point with band energies (36 atoms, 18 k-points, bands at 6 k-points, spin-polarised): 2.5 min on 32 vCPUs (AMD EPYC)."]}}